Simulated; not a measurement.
{"material": "LaScO₃/SrZr₀.₅Ti₀.₅O₃ on LaScO₃(001)", "family": "junctions of perovskite oxides", "design": {"substrate": "LaScO3", "face": "001", "first": "LaScO3", "second": "SrZr0.5Ti0.5O3"}, "junction": "LaScO₃/SrZr₀.₅Ti₀.₅O₃ on LaScO₃(001)", "structure": "perovskite", "substrate": "LaScO₃", "face": "(001)", "method": {"program": "dft", "version": "0.2.0 for most permittivities and relaxations of superlattices", "settings": "PAW at 520 eV. Each layer is relaxed in r²SCAN as a strained bulk crystal. Its band edges are those of a dielectric-dependent hybrid, which is PBE0 with its share of exact exchange set once to the inverse of the layer's electronic permittivity in r²SCAN. r²SCAN adds the shifts from a finer k-mesh and from spin–orbit coupling. The potentials at the atoms of an r²SCAN superlattice line up the two layers, whose middles are held while the interfaces relax, and the barriers are the mean of its two interfaces'."}, "check_against_measurements": {"summary": "The barrier for holes was compared with five measured junctions (Schafranek et al., 2011; Treske et al., 2015; Baniecki et al., 2017; Kim et al., 2019; Hoffmann et al., 2026), which are too few for a verdict. Two of the five are photoemission values that their authors think 0.3 and 0.4 eV too small, and two more junctions were left out since laboratories disagree. Its mean error was 0.58 eV in a value, more than the measured values' mean size of 0.34 eV, and 0.43 eV in a change between two junctions, which beats predicting no change (0.73 eV) only through one of the five. Two barriers calculated as 1.1 eV were measured as 0.16 and 0.30 eV, and one calculated as −0.54 eV as 0.15 eV. HSE06, which hadn't been chosen beforehand, did better on the same five, with 0.37 eV in a value and 0.16 eV in a change. The barrier for electrons did worse than predicting no change, with a mean error of 1.2 eV on six junctions, whose values were derived from valence offsets and gaps, or from tunnelling fits that their authors call underestimates (Kim et al., 2017 and 2019; Cho et al., 2021). Alloys and the gaps are unchecked.", "properties": {"barrier for holes": {"bar": "missed, with too few cases, an error in a change of 0.43 eV, against a bar of 0.35 and 0.73 for predicting no change, and an error in a value of 0.58 eV, against a bar of 0.17", "least_change_taken_as_resolved": "0.75 eV"}}, "failed": {"barrier for electrons": "an error in a change of 0.83 eV, against a bar of 0.13 and 0.27 for predicting no change"}}, "warnings": "An alloy is one small ordered cell, the interfaces are undoped, and the atoms don't vibrate. Whether a layer could be grown, or would relax its strain, separate or take another structure, is untested. Each bulk layer keeps a centre of inversion, so a ferroelectric is calculated unpolarised. The superlattice's free planes can polarise. In five junctions with a titanate, barring their moves in the plane changed the r²SCAN line-up by up to 0.05 eV. Relaxed in the DFT code's r²SCAN, eleven alloys' lattice constants lay from 0.1% below to 0.8% above the interpolated ones, so an alloy's strains can be out by that much. Two B cations in equal amounts are in rock-salt order, whose gap may be far from a random alloy's. The layers share an AO plane at one interface and a BO₂ plane at the other, and the barriers are the mean of the two. Those planes leave no charge even where the cations' valences differ, so any electron gas is left out.", "definitions": "The barrier for electrons is the second layer's conduction edge less the first's, and that for holes is the first's valence edge less the second's. Of the four methods, the last is the result, and the only one that the check against measurements speaks of. The substrate only sets the lattice in the plane. Strain is positive under tension, against a lattice that in an alloy is interpolated linearly between calculated ones.", "barriers_from_the_first_layer_into_the_second_eV": {"r²SCAN": {"electrons": -1.488, "holes": 0.119}, "HSE06": {"electrons": -1.732, "holes": 0.124}, "dielectric-dependent hybrid": {"electrons": -1.739, "holes": 0.073}, "that hybrid with spin–orbit coupling": {"electrons": -1.75, "holes": 0.084}}, "calculated_alignment": "between straddling and staggered, as one barrier is under 0.1 eV", "layers": [{"material": "LaScO₃", "is_an_ordered_model_of_an_alloy": false, "strains_along_the_cell_vectors_in_the_plane_percent": [0.0, 0.0], "principal_strains_in_the_plane_percent": [0.0, 0.0], "strain_along_the_growth_percent": -0.12, "mean_bonds_A": {"Sc–O": 2.104}, "mean_B_O_B_angles_degrees": {"in the plane": 149.3, "across the plane": 147.5}, "electronic_permittivity_r2scan": 4.64, "share_of_exact_exchange": 0.216, "orbitals_of_the_edges_r2scan": {"valence": {"O 2p": 0.96, "La 5p": 0.011, "La 5d": 0.019, "La 4f": 0.006}, "conduction": {"O 2p": 0.022, "Sc 3d": 0.63, "La 5d": 0.099, "La 4f": 0.249}}, "gap_eV": {"r²SCAN": 4.437, "HSE06": 5.776, "dielectric-dependent hybrid": 6.172, "that hybrid with spin–orbit coupling": 6.168}, "structure_before_relaxing_A": {"symbols": ["O", "O", "O", "O", "O", "O", "O", "O", "O", "O", "O", "O", "Sc", "Sc", "Sc", "Sc", "La", "La", "La", "La"], "cell": [[5.733, 0.0, 0.0], [0.0, 5.733, 0.0], [0.0, 0.0, 8.107]], "positions": [[1.289925, 1.576575, -0.202692], [4.156425, 1.289925, 0.202692], [1.576575, 4.443075, -0.202692], [4.443075, 4.156425, 0.202692], [0.286626, 0.0, 2.02675], [2.579874, 2.8665, 2.02675], [1.289925, 1.576575, 4.256192], [4.156425, 1.289925, 3.850808], [1.576575, 4.443075, 4.256192], [4.443075, 4.156425, 3.850808], [-0.286626, 0.0, 6.08025], [3.153126, 2.8665, 6.08025], [0.0, 0.0, 0.0], [2.8665, 2.8665, 0.0], [0.0, 0.0, 4.0535], [2.8665, 2.8665, 4.0535], [2.8665, 0.0, 2.02675], [0.0, 2.8665, 2.02675], [2.8665, 0.0, 6.08025], [0.0, 2.8665, 6.08025]]}, "structure_after_relaxing_A": {"symbols": ["O", "O", "O", "O", "O", "O", "O", "O", "O", "O", "O", "O", "Sc", "Sc", "Sc", "Sc", "La", "La", "La", "La"], "cell": [[5.733, 0.0, 0.0], [0.0, 5.733, 0.0], [0.0, 0.0, 8.097501]], "positions": [[1.182107, 1.69116, 7.6738], [4.048607, 1.17534, 0.423701], [1.684393, 4.55766, 7.6738], [4.550893, 4.04184, 0.423701], [0.56364, 0.175148, 2.024375], [2.30286, 3.041648, 2.024375], [1.182107, 1.69116, 4.472452], [4.048607, 1.17534, 3.625049], [1.684393, 4.55766, 4.472452], [4.550893, 4.04184, 3.625049], [5.16936, -0.175148, 6.073126], [3.43014, 2.691352, 6.073126], [0.0, 0.0, -0.0], [2.8665, 2.8665, -0.0], [0.0, 0.0, 4.048751], [2.8665, 2.8665, 4.048751], [2.921745, -0.229547, 2.024375], [-0.055245, 2.636953, 2.024375], [2.811255, 0.229547, 6.073126], [0.055245, 3.096047, 6.073126]]}}, {"material": "SrZr₀.₅Ti₀.₅O₃", "is_an_ordered_model_of_an_alloy": true, "strains_along_the_cell_vectors_in_the_plane_percent": [1.15, 1.15], "principal_strains_in_the_plane_percent": [1.15, 1.15], "strain_along_the_growth_percent": -0.75, "mean_bonds_A": {"Zr–O": 2.094, "Ti–O": 1.976}, "mean_B_O_B_angles_degrees": {"in the plane": 165.2, "across the plane": 160.9}, "electronic_permittivity_r2scan": 4.85, "share_of_exact_exchange": 0.206, "orbitals_of_the_edges_r2scan": {"valence": {"O 2p": 0.997}, "conduction": {"O 2p": 0.026, "Zr 4d": 0.279, "Ti 3d": 0.693}}, "gap_eV": {"r²SCAN": 3.068, "HSE06": 4.167, "dielectric-dependent hybrid": 4.506, "that hybrid with spin–orbit coupling": 4.502}, "structure_before_relaxing_A": {"symbols": ["O", "O", "O", "O", "O", "O", "O", "O", "O", "O", "O", "O", "Zr", "Ti", "Ti", "Zr", "Sr", "Sr", "Sr", "Sr"], "cell": [[5.733, 0.0, 0.0], [0.0, 5.733, 0.0], [0.0, 0.0, 7.961345]], "positions": [[1.289925, 1.576575, -0.199028], [4.156425, 1.289925, 0.199028], [1.576575, 4.443075, -0.199028], [4.443075, 4.156425, 0.199028], [0.286658, 0.0, 1.990336], [2.579842, 2.8665, 1.990336], [1.289925, 1.576575, 4.1797], [4.156425, 1.289925, 3.781645], [1.576575, 4.443075, 4.1797], [4.443075, 4.156425, 3.781645], [-0.286658, 0.0, 5.971009], [3.153158, 2.8665, 5.971009], [0.0, 0.0, 0.0], [2.8665, 2.8665, 0.0], [0.0, 0.0, 3.980673], [2.8665, 2.8665, 3.980673], [2.8665, 0.0, 1.990336], [0.0, 2.8665, 1.990336], [2.8665, 0.0, 5.971009], [0.0, 2.8665, 5.971009]]}, "structure_after_relaxing_A": {"symbols": ["O", "O", "O", "O", "O", "O", "O", "O", "O", "O", "O", "O", "Zr", "Ti", "Ti", "Zr", "Sr", "Sr", "Sr", "Sr"], "cell": [[5.733, 0.0, 0.0], [0.0, 5.733, 0.0], [-0.009612, 0.0, 7.955803]], "positions": [[1.388492, 1.551968, 7.717731], [4.177232, 1.392067, 0.239518], [1.546155, 4.340933, 7.716286], [4.334896, 4.181032, 0.238072], [0.329517, 0.031865, 2.052659], [2.532176, 2.898365, 1.925243], [1.305926, 1.474433, 4.21742], [4.259798, 1.314532, 3.73983], [1.46359, 4.418468, 4.215974], [4.417461, 4.258567, 3.738384], [5.39387, -0.031865, 5.903145], [3.191211, 2.834635, 6.03056], [-0.0, 0.0, 0.0], [2.8665, 2.8665, -0.0], [-0.004806, 0.0, 3.977902], [2.861694, 2.8665, 3.977902], [2.885059, -0.066462, 1.986369], [-0.023365, 2.800038, 1.991533], [2.838329, 0.066462, 5.969434], [0.013753, 2.932962, 5.964271]]}}], "superlattice": {"thicknesses_A": {"LaScO₃": 22.3, "SrZr₀.₅Ti₀.₅O₃": 25.9}, "atoms_held": [1, 3, 6, 8, 11, 14, 17, 20, 23, 26, 29, 31, 34, 36, 39, 42, 45, 48, 51, 53, 56, 59, 63, 66, 70, 73, 76, 79, 82, 85, 89, 92, 95, 98, 102, 105, 108, 111, 115, 118], "structure_before_relaxing_A": {"symbols": ["O", "O", "O", "O", "O", "O", "O", "O", "O", "O", "O", "O", "O", "O", "O", "O", "O", "O", "O", "O", "O", "O", "O", "O", "O", "O", "O", "O", "O", "O", "O", "O", "O", "Sc", "Sc", "Sc", "Sc", "Sc", "Sc", "Sc", "Sc", "Sc", "Sc", "Sc", "La", "La", "La", "La", "La", "La", "La", "La", "La", "La", "La", "O", "O", "O", "O", "O", "O", "O", "O", "O", "O", "O", "O", "O", "O", "O", "O", "O", "O", "O", "O", "O", "O", "O", "O", "O", "O", "O", "O", "O", "O", "O", "O", "O", "O", "O", "O", "O", "O", "O", "Zr", "Zr", "Zr", "Ti", "Ti", "Ti", "Ti", "Ti", "Ti", "Ti", "Zr", "Zr", "Zr", "Sr", "Sr", "Sr", "Sr", "Sr", "Sr", "Sr", "Sr", "Sr", "Sr", "Sr", "Sr", "Sr"], "cell": [[5.733, 0.0, 0.0], [0.0, 5.733, 0.0], [-0.031239, 0.0, 48.124488]], "positions": [[1.150868, 1.69116, 47.700786], [1.182107, 1.69116, 7.6738], [1.182107, 1.69116, 15.771301], [4.048607, 1.17534, 8.521202], [4.048607, 1.17534, 16.618703], [1.653154, 4.55766, 47.700786], [1.684393, 4.55766, 7.6738], [1.684393, 4.55766, 15.771301], [4.550893, 4.04184, 8.521202], [4.550893, 4.04184, 16.618703], [0.56364, 0.175148, 2.024375], [0.56364, 0.175148, 10.121876], [0.56364, 0.175148, 18.219377], [2.30286, 3.041648, 2.024375], [2.30286, 3.041648, 10.121876], [2.30286, 3.041648, 18.219377], [1.182107, 1.69116, 4.472452], [1.182107, 1.69116, 12.569953], [1.182107, 1.69116, 20.667454], [4.048607, 1.17534, 3.625049], [4.048607, 1.17534, 11.72255], [4.048607, 1.17534, 19.820051], [1.684393, 4.55766, 4.472452], [1.684393, 4.55766, 12.569953], [1.684393, 4.55766, 20.667454], [4.550893, 4.04184, 3.625049], [4.550893, 4.04184, 11.72255], [4.550893, 4.04184, 19.820051], [5.16936, 5.557852, 6.073126], [5.16936, 5.557852, 14.170627], [3.43014, 2.691352, 6.073126], [3.43014, 2.691352, 14.170627], [3.43014, 2.691352, 22.268128], [-0.0, -0.0, -0.0], [-0.0, -0.0, 8.097501], [-0.0, -0.0, 16.195002], [2.8665, 2.8665, 8.097501], [2.8665, 2.8665, 16.195002], [-0.0, -0.0, 4.048751], [-0.0, -0.0, 12.146252], [-0.0, -0.0, 20.243753], [2.8665, 2.8665, 4.048751], [2.8665, 2.8665, 12.146252], [2.8665, 2.8665, 20.243753], [2.921745, 5.503453, 2.024375], [2.921745, 5.503453, 10.121876], [2.921745, 5.503453, 18.219377], [5.677755, 2.636953, 2.024375], [5.677755, 2.636953, 10.121876], [5.677755, 2.636953, 18.219377], [2.811255, 0.229547, 6.073126], [2.811255, 0.229547, 14.170627], [0.055245, 3.096047, 6.073126], [0.055245, 3.096047, 14.170627], [0.055245, 3.096047, 22.268128], [1.395701, 1.551968, 24.019006], [1.386089, 1.551968, 31.974809], [1.376477, 1.551968, 39.930612], [4.174829, 1.392067, 24.496596], [4.165217, 1.392067, 32.452399], [4.155605, 1.392067, 40.408202], [4.177232, 1.392067, 0.239518], [1.553364, 4.340933, 24.017561], [1.543752, 4.340933, 31.973364], [1.53414, 4.340933, 39.929167], [4.332493, 4.181032, 24.49515], [4.322881, 4.181032, 32.450953], [4.313269, 4.181032, 40.406756], [4.334896, 4.181032, 0.238072], [0.327114, 0.031865, 26.309737], [0.317502, 0.031865, 34.26554], [0.30789, 0.031865, 42.221343], [2.529773, 2.898365, 26.182321], [2.520161, 2.898365, 34.138124], [2.510549, 2.898365, 42.093927], [1.303523, 1.474433, 28.474498], [1.293911, 1.474433, 36.430301], [1.284299, 1.474433, 44.386104], [4.257395, 1.314532, 27.996908], [4.247783, 1.314532, 35.952711], [4.238171, 1.314532, 43.908514], [1.461187, 4.418468, 28.473052], [1.451575, 4.418468, 36.428855], [1.441963, 4.418468, 44.384658], [4.415058, 4.258567, 27.995462], [4.405446, 4.258567, 35.951265], [4.395834, 4.258567, 43.907068], [5.401079, 5.701135, 22.20442], [5.391467, 5.701135, 30.160223], [5.381855, 5.701135, 38.116026], [5.372243, 5.701135, 46.071829], [3.188808, 2.834635, 30.287638], [3.179196, 2.834635, 38.243441], [3.169584, 2.834635, 46.199244], [-0.002403, -0.0, 24.257078], [-0.012015, -0.0, 32.212881], [-0.021627, -0.0, 40.168684], [2.864097, 2.8665, 24.257078], [2.854485, 2.8665, 32.212881], [2.844873, 2.8665, 40.168684], [2.8665, 2.8665, -0.0], [-0.007209, -0.0, 28.23498], [-0.016821, -0.0, 36.190783], [-0.026433, -0.0, 44.146586], [2.859291, 2.8665, 28.23498], [2.849679, 2.8665, 36.190783], [2.840067, 2.8665, 44.146586], [2.882656, 5.666538, 26.243447], [2.873044, 5.666538, 34.19925], [2.863432, 5.666538, 42.155053], [5.707232, 2.800038, 26.248611], [5.69762, 2.800038, 34.204414], [5.688008, 2.800038, 42.160217], [2.845538, 0.066462, 22.270709], [2.835926, 0.066462, 30.226512], [2.826314, 0.066462, 38.182315], [2.816702, 0.066462, 46.138118], [0.01135, 2.932962, 30.221349], [0.001738, 2.932962, 38.177152], [-0.007874, 2.932962, 46.132955]]}, "structure_after_relaxing_A": {"symbols": ["O", "O", "O", "O", "O", "O", "O", "O", "O", "O", "O", "O", "O", "O", "O", "O", "O", "O", "O", "O", "O", "O", "O", "O", "O", "O", "O", "O", "O", "O", "O", "O", "O", "Sc", "Sc", "Sc", "Sc", "Sc", "Sc", "Sc", "Sc", "Sc", "Sc", "Sc", "La", "La", "La", "La", "La", "La", "La", "La", "La", "La", "La", "O", "O", "O", "O", "O", "O", "O", "O", "O", "O", "O", "O", "O", "O", "O", "O", "O", "O", "O", "O", "O", "O", "O", "O", "O", "O", "O", "O", "O", "O", "O", "O", "O", "O", "O", "O", "O", "O", "O", "Zr", "Zr", "Zr", "Ti", "Ti", "Ti", "Ti", "Ti", "Ti", "Ti", "Zr", "Zr", "Zr", "Sr", "Sr", "Sr", "Sr", "Sr", "Sr", "Sr", "Sr", "Sr", "Sr", "Sr", "Sr", "Sr"], "cell": [[5.733, 0.0, 0.0], [0.0, 5.733, 0.0], [-0.031239, 0.0, 48.124488]], "positions": [[1.310542, 1.645654, 47.902392], [1.182107, 1.69116, 7.6738], [1.181498, 1.692011, 15.76481], [4.048607, 1.17534, 8.521202], [4.044969, 1.173824, 16.621592], [1.62685, 4.413971, 47.909439], [1.684393, 4.55766, 7.6738], [1.682658, 4.557683, 15.769942], [4.550893, 4.04184, 8.521202], [4.548901, 4.04583, 16.628312], [0.516901, 0.154969, 2.021523], [0.56364, 0.175148, 10.121876], [0.560041, 0.179908, 18.21125], [2.370102, 2.988711, 1.97499], [2.30286, 3.041648, 10.121876], [2.312495, 3.030698, 18.215684], [1.17102, 1.702738, 4.444881], [1.182107, 1.69116, 12.569953], [1.136205, 1.718514, 20.624371], [4.033681, 1.166577, 3.608936], [4.048607, 1.17534, 11.72255], [4.045487, 1.187929, 19.837542], [1.694524, 4.565515, 4.428332], [1.684393, 4.55766, 12.569953], [1.618336, 4.498476, 20.60937], [4.55808, 4.029774, 3.609535], [4.550893, 4.04184, 11.72255], [4.532353, 4.039023, 19.864], [5.168908, 5.554303, 6.064636], [5.16936, 5.557852, 14.170627], [3.42623, 2.689062, 6.059812], [3.43014, 2.691352, 14.170627], [3.332276, 2.804944, 22.345962], [0.008473, -0.031474, 0.00095], [0.0, 0.0, 8.097501], [-0.002433, 0.003784, 16.194013], [2.8665, 2.8665, 8.097501], [2.866381, 2.866943, 16.197076], [-0.01382, 0.003495, 4.034376], [0.0, 0.0, 12.146252], [0.012233, -0.002679, 20.223479], [2.874162, 2.866993, 4.033316], [2.8665, 2.8665, 12.146252], [2.836136, 2.860284, 20.238062], [2.894048, 5.530363, 1.976854], [2.921745, 5.503453, 10.121876], [2.919807, 5.506974, 18.232497], [5.665616, 2.660188, 1.98129], [5.677755, 2.636953, 10.121876], [5.674938, 2.645755, 18.236316], [2.807302, 0.2272, 6.059616], [2.811255, 0.229547, 14.170627], [0.05567, 3.093803, 6.063006], [0.055245, 3.096047, 14.170627], [0.06128, 3.086272, 22.197456], [1.294498, 1.643562, 23.929047], [1.386089, 1.551968, 31.974809], [1.37601, 1.555174, 39.937786], [4.11448, 1.356257, 24.535065], [4.165217, 1.392067, 32.452399], [4.151723, 1.392259, 40.412871], [4.108996, 1.324247, 0.399979], [1.568547, 4.378838, 23.960064], [1.543752, 4.340933, 31.973364], [1.53607, 4.341147, 39.939607], [4.362732, 4.14007, 24.543383], [4.322881, 4.181032, 32.450953], [4.312691, 4.178815, 40.413672], [4.408921, 4.108415, 0.402709], [0.346298, 0.037684, 26.308392], [0.317502, 0.031865, 34.26554], [0.301625, 0.037927, 42.235797], [2.509142, 2.902249, 26.17453], [2.520161, 2.898365, 34.138124], [2.516034, 2.894903, 42.114117], [1.32231, 1.459134, 28.479113], [1.293911, 1.474433, 36.430301], [1.275523, 1.492407, 44.418355], [4.277595, 1.335449, 27.994713], [4.247783, 1.314532, 35.952711], [4.22637, 1.306856, 43.936006], [1.443941, 4.403818, 28.474238], [1.451575, 4.418468, 36.428855], [1.461062, 4.42934, 44.410977], [4.398243, 4.281556, 27.990153], [4.405446, 4.258567, 35.951265], [4.405094, 4.245346, 43.930976], [5.291863, 5.574506, 22.270996], [5.391312, 5.706797, 30.158672], [5.381855, 5.701135, 38.116026], [5.362638, 5.68201, 46.092178], [3.188653, 2.840497, 30.284335], [3.179196, 2.834635, 38.243441], [3.199677, 2.816228, 46.245996], [-0.013566, 0.063944, 24.25837], [-0.012015, 0.0, 32.212881], [-0.020731, -0.001732, 40.187529], [2.917066, 2.922685, 24.227751], [2.854485, 2.8665, 32.212881], [2.845882, 2.863786, 40.173192], [2.791512, 2.844787, 0.006212], [-0.002906, 0.002767, 28.239159], [-0.016821, 0.0, 36.190783], [-0.039135, 0.015252, 44.202355], [2.85999, 2.866305, 28.225556], [2.849679, 2.8665, 36.190783], [2.838499, 2.878422, 44.161206], [2.885555, 5.669178, 26.275047], [2.873044, 5.666538, 34.19925], [2.859851, 5.666679, 42.168573], [5.720957, 2.819928, 26.271922], [5.69762, 2.800038, 34.204414], [5.687914, 2.798118, 42.173447], [2.822999, 0.18675, 22.228776], [2.836551, 0.059987, 30.231963], [2.826314, 0.066462, 38.182315], [2.813977, 0.094729, 46.145279], [0.011045, 2.925802, 30.226061], [0.001738, 2.932962, 38.177152], [-0.01312, 2.974266, 46.138793]]}}, "run_times": ["r²SCAN relaxation of a strained layer in the DFT code, 4 runs (20 atoms): 43 to 98 s each on 16 vCPUs (Intel Xeon).", "r²SCAN bands and permittivity of a strained layer in the DFT code, 2 runs (20 atoms): 61 to 101 s each on 16 vCPUs (AMD EPYC, Intel Xeon).", "r²SCAN, HSE06, dielectric-dependent hybrid and spin–orbit levels of a strained layer in the DFT code, 2 runs (20 atoms): 133 to 148 s each on 16 vCPUs (AMD EPYC).", "r²SCAN relaxation of the superlattice (120 atoms): 272 s on 16 vCPUs (AMD EPYC)."]}